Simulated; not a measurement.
{"formula": "Mn7SiO12", "space_group": "I4_1/acd", "property": "a first look at the mean thermal expansion and, from orthorhombic up, each axis's", "method": {"name": "quasi-harmonic phonons in a learned potential, starting from the crystal as relaxed in r²SCAN+U (U = 1.7 eV on Mn)", "program": "the learned potential PET-OMat", "settings": {"potential": "PET-OMat"}, "run_in": "PET-OMat", "by_quantity": ["bulk modulus: PET-OMat, Reuss's bound at 300 K, on a structure that the potential relaxed and DFT didn't", "Grüneisen parameter: PET-OMat, quasi-harmonic to first order, on a structure that the potential relaxed and DFT didn't, at 300 K", "heat capacity: PET-OMat, quasi-harmonic to first order, at constant pressure, on a structure that the potential relaxed and DFT didn't, at 300 K", "linear thermal expansion: PET-OMat, quasi-harmonic to first order, on a structure that the potential relaxed and DFT didn't, at 300 K; a mean over directions", "mean linear thermal expansion: PET-OMat, quasi-harmonic to first order, on a structure that the potential relaxed and DFT didn't; a mean over directions"], "in_general": "The potential, not DFT, relaxes the crystal, whose phonons are calculated with it pulled and pushed. Grüneisen's relation gives the expansion, at the volume of 0 K. A potential's phonons can change erratically with strain. Which axis expands most is often wrong. The potential gives the forces and stresses. Our own scripts relax the crystal and take its compliance and force constants by finite differences, phonopy interpolates those, and the scripts sum over the modes.", "caveats": ["This first-order formula was chosen here over the full quasi-harmonic one because it matched measured expansions better, and this crystal may have been among those compared."]}, "caution": "Some of these results are doubtful; see the notes after them.", "values": {"mean_linear_thermal_expansion_at_300_K_by_a_learned_potential_in_10⁻⁶/K": 10.0, "mean_linear_thermal_expansion_from_300_to_1000_K_by_a_learned_potential_in_10⁻⁶/K": 11.7, "mean_Grüneisen_parameter_at_300_K_by_a_learned_potential": 1.64, "thermal_pressure_coefficient_at_300_K_by_a_learned_potential_in_MPa/K": 4.72, "Reuss_bulk_modulus_at_300_K_by_a_learned_potential_in_GPa": "155.3 (and 158.6 at 0 K without vibrations)", "heat_capacity_at_constant_pressure_at_300_K_by_a_learned_potential_in_J/(K·mol_of_atoms)": 19.5, "thermal_expansion_along_a_at_300_K_by_a_learned_potential_in_10⁻⁶/K": 10.1, "thermal_expansion_along_b_at_300_K_by_a_learned_potential_in_10⁻⁶/K": 10.1, "thermal_expansion_along_c_at_300_K_by_a_learned_potential_in_10⁻⁶/K": 10.0}, "structure": {"origin_choice": 2, "cell": {"a": 9.469, "c": 18.76}, "sites": [["Mn", "8b", 0, 0.25, 0.125], ["Mn", "16c", 0, 0, 0], ["Mn", "16e", 0.0344, 0, 0.25], ["Mn", "16f", 0.2326, 0.4826, 0.125], ["Si", "8a", 0, 0.25, 0.375], ["O", "32g", 0.0791, 0.1351, 0.9249], ["O", "32g", 0.1049, 0.1022, 0.6953], ["O", "32g", 0.144, 0.0738, 0.057]], "relaxed_in": "r²SCAN+U (U = 1.7 eV on Mn)", "starting_structure": "a measured one from the Crystallography Open Database"}, "notes_on_the_results": {"notes": ["Thermal expansion, quasi-harmonic to first order, in the learned potential PET-OMat, which learned PBE. The potential itself relaxed the crystal, to 10.95 Å³ per atom, and every value here is for that structure, which DFT didn't relax. The phonons are on a dense mesh, with the crystal pulled and pushed a little. The axes are those of its cell in I4_1/acd, with a = 9.59 and c = 19.04 Å. The values along them are very unsure: the length of our pulls alone can part two equivalent directions by 10 × 10⁻⁶/K, as it did when hcp Zr was treated as orthorhombic. It leaves out electrons, spins, defects, melting and other changes of phase, and any anharmonicity beyond the modes' shift with strain. PET-OMat learned the oxides and fluorides of Mn with a Hubbard U. PET-OMat takes no spins as input, and learned mostly from parallel ones.", "At 300 K the mean linear coefficient is 10.0 × 10⁻⁶/K: 10.1 across c and 10.0 along c. The mean coefficient is 4.4 at 100 K, 8.2 at 200 K, 11.0 at 400 K, 11.5 at 500 K, 12.0 at 700 K, 12.3 at 1000 K and 12.4 at 1300 K, and averages 11.7 from 300 to 1000 K. The modes and the stiffness are kept as at 0 K, so a real crystal's coefficient usually rises further when hot.", "At 300 K the coefficient is the mean Grüneisen parameter, 1.64, times the heat capacity, 2.88 J/(K cm³), over three times the bulk modulus, 156.6 GPa by Reuss's bound, all at the volume that zero-point motion gives at 0 K. The first two multiply to the thermal pressure coefficient, by which the pressure rises at fixed volume: 4.72 MPa/K.", "The lowest third of the modes, at 168 cm⁻¹ on average and with 63% of their kinetic energy on Mn, have a Grüneisen parameter of 1.92, and add 4.8 × 10⁻⁶/K to the mean coefficient. For the middle third (328 cm⁻¹, 66% on O) those are 1.48 and 3.2, and for the highest (586 cm⁻¹, 80% on O) 1.39 and 2.0.", "If the cell were held, the thermal pressure would grow by 4.61 across c and 5.01 along c, in MPa/K. The compliances that turn that into strain, at the volume of 0 K, are S₁₁ + S₁₂ = 4.09, S₁₃ = −1.76 and S₃₃ = 5.24 per TPa.", "Zero-point motion changes the static crystal's volume by +0.90%, and warming to 300 K by a further +0.53%. That takes the bulk modulus from the static crystal's 158.6 GPa to 155.3. The heat capacity at 300 K is 19.2 J/(K·mol of atoms) at constant volume, and 19.5 at constant pressure."], "on_the_method": {"caveats": ["The phonons are on a dense mesh, with the crystal pulled and pushed a little. The axes are those of its cell in I4_1/acd, with a = 9.59 and c = 19.04 Å. The values along them are very unsure: the length of our pulls alone can part two equivalent directions by 10 × 10⁻⁶/K, as it did when hcp Zr was treated as orthorhombic. It leaves out electrons, spins, defects, melting and other changes of phase, and any anharmonicity beyond the modes' shift with strain."]}}, "run_times": {"this_calculation": ["The learned potential PET-OMat, relaxation (80 atoms): 18 s on 4 vCPUs (AMD EPYC).", "The learned potential PET-OMat, relaxation, and quasi-harmonic phonons in supercells (80-atom unit cell): 8.1 min on 16 vCPUs (Intel Xeon).", "Together these used 2.2 vCPU-hours."]}}